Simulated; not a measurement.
{"step": "Ru(cyclo[C(CHCH3)CHCHCHCHCH])(chd)* → Ru(chd)* + cyclo[C(CHCH3)CHCHCHCHCH]*", "abbreviations": {"chd": "1,3-cyclohexadiene, C6H8"}, "face": "Ru(0001)", "about": "Part of a network of reactions for the thermal atomic layer deposition of Ru on itself. The slab was cut from the crystal at rev-vdW-DF2's lattice (a = 2.711, c = 4.276 Å), and is 6.4 Å thick, with its lowest 50% of atoms held. In rev-vdW-DF2's tests of this slab with Cl, CO and an adatom, a finer k-mesh than the energies' moved an energy of adsorption by up to 0.01 eV (0.5%), a wider cell (where the site was the same) by 0.01 eV (0.6%), and more held layers by 0.07 eV (3.3%), where the percentages are of those energies' mean size.", "method": "Plane-wave PAW DFT in our DFT code. rev-vdW-DF2 made the structures and vibrations, from starts that learned potentials proposed, and r²SCAN+rVV10, optB88-vdW and RPBE are single points on those structures. optB88-vdW is close kin to rev-vdW-DF2, so their agreement shows little, and RPBE has no dispersion, so it binds large fragments too weakly. A star marks what is adsorbed. Each fragment is alone in its cell on a clean face, where a film that grows is crowded and rough. Energies are electronic, with no zero-point energy unless they say so. The slab is Ru100, with its lowest 50 atoms held, in a cell of 1.59 nm² by 25 Å, with a dipole correction. Its k-mesh is 2×2 shifted for structures and 3×3 shifted for energies, which are extrapolated from a Gaussian smearing of 0.2 eV. Each energy had a search for lower electronic states. rev-vdW-DF2's also tested for a magnet, and the other methods have spin only where it found one. Wavenumbers are with the slab held still, so by the reduced mass the stretch of a bond to one of its atoms is too low, by up to about half where that atom is much the lighter. Reactants and products are each at their lowest found, and apart, from runs that aren't among those timed here. Atoms count as bonded within 1.22 times the sum of their covalent radii plus 0.1 Å, and hollows of different stacking aren't told apart.", "search": "The learned potential PET-MAD began 32 scans, and refined the lowest, which it also tried at 24 other places. Another learned potential climbed from 32 copies of the lowest tops. A second search began from a low pose of Ru(cyclo[C(CHCH3)CHCHCHCHCH])(chd)* that DFT had relaxed. DFT tried 5 of the lowest paths, and a lower one may exist. Moves between sites and conformers are taken to be faster than the step. One calculator jumped between all these structures, which is the likely cause of any warning on its trajectory's energy.", "known_errors": ["Against 15 barriers of small molecules on Ru, Rh, Ir and NiAl, derived from measurements (three are those of functionals that match molecular beams, one of them RPBE), the mean absolute error was 0.41 eV (46% of the mean size) in rev-vdW-DF2, 0.50 (55%) in r²SCAN+rVV10, 0.35 (39%) in optB88-vdW and 0.16 (18%) in RPBE. On average rev-vdW-DF2 put the 7 from the gas 0.56 eV (77%) too low, the 5 splittings on the surface 0.29 eV (31%) too low and the 3 recombinations 0.28 eV (22%) too high. In rev-vdW-DF2, 29 differences between them of over 0.2 eV (0.87 on average) were 58% off, and 86% had the right sign. So rev-vdW-DF2 missed our pass mark (0.2 eV and 25%, with differences under 50% off and 85% right in sign). RPBE met it. Trends between faces are barely tested. No measured case had a halogen, a precursor or a large ligand, or was on Mo or a silicide.", "In all 26 whole reactions that were checked against tabulated enthalpies (of metal halides, carbonyls and RuO₄), all four methods put the way from the gaseous precursor to the film too far uphill, by a mean 1.6 to 1.9 eV a molecule (47% to 57% of the mean size). Their spread doesn't show this error, and how it's shared among the steps is unknown.", "A random 162 steps were searched again on PET-MAD alone, about three times as hard and from another seed. In rev-vdW-DF2 its top was over 0.1 eV lower (about 14% of a typical barrier) in 24, and that much higher in 11. Only 10 of the lower ones were converged saddles that lead to the products, and those were at most 0.5 eV lower.", "As a test of the program alone, VASP made r²SCAN+rVV10 single points on the same structures for 1099 steps of smaller fragments without spin. Its barriers differed from our DFT code's by a mean 0.004 eV (0.6% of their mean size), and by at most 0.03."], "outcome": "The top is a saddle that was converged on DFT's forces, with a negative curvature along its mode. DFT relaxations from its two sides gave the structures before and after it. Those could stop at 0.05 eV/Å, so either may be a shelf and no true minimum.", "top_above_the_reactants_eV": {"rev-vdW-DF2": 0.38, "r²SCAN+rVV10": 0.36, "optB88-vdW": 0.33, "RPBE": 0.35, "range": "0.05 eV, 14% of their mean size (0.05 eV without RPBE)"}, "reaction_energy_eV": {"rev-vdW-DF2": -0.4, "r²SCAN+rVV10": -0.41, "optB88-vdW": -0.49, "RPBE": -1.01, "range": "0.61 eV, 106% of their mean size (0.09 eV without RPBE)", "signs": "agree"}, "rates": {"about": "By transition-state theory, at kT/h over the highest in free energy of the top and the two sides, with no tunnelling, diffusion or count of equivalent paths. Where two fragments meet, a constant is per site, and is to be multiplied by both coverages. The adsorbate's atoms vibrate harmonically on a rigid slab, with imaginary modes and those under 50 cm⁻¹ raised to that, which understates the entropy of what is loosely bound.", "°C": [200, 300, 400], "forward": {"rev-vdW-DF2_zero_point_change_to_the_top_eV": 0.01, "rev-vdW-DF2_prefactor_over_the_top_at_300_°C_per_s": "3.0e+12", "log10_rate_constant_per_s": {"rev-vdW-DF2": [8.3, 9.0, 9.5], "r²SCAN+rVV10": [8.5, 9.2, 9.7], "optB88-vdW": [8.8, 9.5, 9.9], "RPBE": [8.6, 9.3, 9.8], "range": [0.5, 0.5, 0.4], "range_without_RPBE": [0.5, 0.5, 0.4]}}, "backward": {"rev-vdW-DF2_zero_point_change_to_the_top_eV": -0.08, "rev-vdW-DF2_prefactor_over_the_top_at_300_°C_per_s": "3.2e+11", "log10_rate_constant_per_s": {"rev-vdW-DF2": [4.0, 5.3, 6.2], "r²SCAN+rVV10": [4.2, 5.5, 6.4], "optB88-vdW": [3.6, 5.0, 6.0], "RPBE": [-2.1, 0.3, 2.0], "range": [6.3, 5.2, 4.4], "range_without_RPBE": [0.6, 0.5, 0.4]}}}, "in_rev-vdW-DF2": {"apart": {"Ru(cyclo[C(CHCH3)CHCHCHCHCH])(chd)*": "Ru to 4 Ru; C to 1 Ru (×8); C to 2 Ru; H to 1 Ru", "Ru(chd)*": "Ru to 3 Ru", "cyclo[C(CHCH3)CHCHCHCHCH]*": "C to 1 Ru (×6)"}, "along_the_path": {"before": {"eV_against_the_top_on_the_structures_mesh": -0.38, "parting_Ru1–C6_Å": 2.21, "bonded": "Ru to 4 Ru; C to 1 Ru (×9); C to 3 Ru; H to 1 Ru"}, "top": {"eV_against_the_top_on_the_structures_mesh": 0.0, "parting_Ru1–C6_Å": 2.83, "bonded": "Ru to 4 Ru; C to 1 Ru (×7)"}, "after": {"eV_against_the_top_on_the_structures_mesh": -0.07, "parting_Ru1–C6_Å": 3.44, "bonded": "Ru to 4 Ru; C to 1 Ru (×7); C to 2 Ru; H to 1 Ru"}}, "at_the_top": {"bonds_to_the_slab_Å": {"Ru1–Ru(s)": [2.27, 2.57, 2.74, 3.14], "C6–Ru(s)": [2.25], "C9–Ru(s)": [2.15], "C11–Ru(s)": [2.48], "C13–Ru(s)": [2.17], "C17–Ru(s)": [2.15], "C21–Ru(s)": [2.25], "C23–Ru(s)": [2.24]}, "own_bonds_Å": {"C2–C6": 1.52, "C6–C8": 1.45, "C8–C9": 1.46, "C9–C11": 1.44, "C11–C13": 1.44, "C13–C15": 1.44, "C8–C17": 1.45, "C15–C17": 1.44, "Ru1–C19": 2.14, "C19–C21": 1.49, "C21–C23": 1.43, "C23–C25": 1.52, "C25–C28": 1.54, "Ru1–C31": 2.14, "C19–C31": 1.44, "C28–C31": 1.51}, "bader_charge_e": -0.67, "bader_charges_e": {"Ru1": 0.25, "C2": 0.02, "C6": -0.15, "C8": -0.06, "C9": -0.11, "C11": -0.11, "C13": -0.1, "C15": -0.11, "C17": -0.12, "C19": -0.12, "C21": -0.12, "C23": -0.13, "C25": 0.03, "C28": 0.05, "C31": -0.15}, "work_function_eV": {"clean": 5.29, "with_it": 4.02}, "d_band_centre_of_the_bonded_atoms_when_clean_eV": -1.46, "largest_move_of_a_slab_atom_Å": 0.17, "wavenumbers_cm-1": "35i 45 74 83 90 99 126 164 197 197 205 219 225 256 263 279 296 317 386 406 420 424 493 495 507 524 526 537 554 641 685 711 736 741 760 774 786 804 827 841 844 848 870 886 907 912 940 957 960 968 997 1009 1042 1045 1096 1102 1111 1121 1160 1172 1204 1245 1277 1282 1303 1318 1327 1335 1346 1349 1359 1364 1370 1381 1393 1403 1415 1418 1424 2651 2839 2869 2884 2907 2925 2928 2948 2969 2976 2986 2987 2998 3013 3038 3062 3072", "structure_Å": "Ru1 0.00 0.00 1.89; C2 -1.60 2.24 3.10; H3 -2.55 2.46 2.58; H4 -1.66 2.65 4.13; H5 -1.59 1.13 3.20; C6 -0.38 2.76 2.36; H7 0.57 2.37 2.78; C8 -0.30 4.20 2.16; C9 1.00 4.86 2.16; H10 1.85 4.31 2.57; C11 1.08 6.30 2.11; H12 2.04 6.76 2.39; C13 -0.10 7.12 2.18; H14 -0.03 8.12 2.60; C15 -1.38 6.46 2.12; H16 -2.27 7.03 2.42; C17 -1.49 5.02 2.15; H18 -2.41 4.61 2.57; C19 0.67 -1.79 2.85; H20 -0.20 -2.43 3.03; C21 1.84 -2.51 2.27; H22 1.79 -3.60 2.37; C23 3.14 -1.91 2.28; H24 3.99 -2.58 2.44; C25 3.32 -0.52 2.88; H26 4.35 -0.41 3.25; H27 3.18 0.29 2.12; C28 2.32 -0.24 4.02; H29 2.37 0.82 4.30; H30 2.65 -0.81 4.91; C31 0.90 -0.66 3.71; H32 0.19 -0.51 4.53; Ru(s) -0.30 -2.02 0.05; Ru(s) -1.74 0.22 0.02; Ru(s) 1.24 0.26 0.01; Ru(s) -0.27 2.58 0.13; Ru(s) 1.17 4.95 0.02; Ru(s) -0.24 7.35 0.03; Ru(s) -1.63 4.95 0.01; Ru(s) 2.47 -2.10 0.15"}}, "notes": ["Whatever has over nine atoms other than H is in a wider cell than the rest. Each energy is taken against its own cell's clean slab."], "doubts": ["Some of these results are doubtful; see the notes after them."], "notes_on_the_results": {"doubts": ["Ru(cyclo[C(CHCH3)CHCHCHCHCH])(chd)* has a ring that lies on the slab, and holds its Ru by only one carbon, so it's well on the way to splitting."]}, "run_times": ["a search for a fragment's poses with the learned potential PET-MAD (132 atoms): 1,517 s on 16 vCPUs (AMD EPYC).", "a search for a step's saddles with the learned potential PET-MAD, 2 runs (132 atoms): 1,981 to 4,396 s each on 16 vCPUs (AMD EPYC, Intel Xeon).", "rev-vdW-DF2 search for a saddle and its ends in our DFT code, with the learned potential PET-MAD choosing the steps, 3 runs (132 atoms): 1,046 to 3,035 s each on 16 vCPUs (AMD EPYC).", "rev-vdW-DF2 relaxation of a slab in our DFT code (100 atoms): 82 s on 16 vCPUs (AMD EPYC).", "rev-vdW-DF2 single point on a slab in our DFT code, with a search for lower electronic states, 3 runs (100 to 132 atoms): 47 to 1,215 s each on 16 vCPUs (AMD EPYC, Intel Xeon).", "r²SCAN+rVV10 single point on a slab in our DFT code, with a search for lower electronic states, 2 runs (100 to 132 atoms): 266 to 845 s each on 16 vCPUs (AMD EPYC, Intel Xeon).", "optB88-vdW single point on a slab in our DFT code, with a search for lower electronic states, 2 runs (100 to 132 atoms): 78 to 144 s each on 16 vCPUs (AMD EPYC).", "RPBE single point on a slab in our DFT code, with a search for lower electronic states, 2 runs (100 to 132 atoms): 54 to 106 s each on 16 vCPUs (AMD EPYC).", "searches for saddles and their ends with a learned potential, and not DFT (132 atoms): 37 s on one shared H100.", "rev-vdW-DF2 force constants of an adsorbate by finite differences in our DFT code, 6 runs (132 atoms): 1,386 to 4,735 s each on 16 vCPUs (AMD EPYC, Intel Xeon)."]}